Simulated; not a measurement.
{"formula": "Hf6AuSn2", "space_group": "P-62m", "property": "relaxed structure and formation energy", "method": {"name": "r²SCAN", "program": "our DFT code", "known_error": "On alloys and other crystals with few anions or none in our tests, it missed measured formation enthalpies by 0.05 eV per atom and volumes by 1.5% on average. Its competing phases and elements may have used any of our builds. Put on one zero, their energies agreed within 0.13 meV per atom in nine of ten, but about one magnetic run in fifty ended in another state."}, "notes": ["A learned potential took the relaxation's first steps, and DFT finished it. No distortion of lower symmetry was looked for, except any that an order of spins or orbitals brings, so the crystal may be unstable against one.", "The values with spin–orbit coupling rest on a further run, with no atom moved. All the others leave it out. In our tests on six compounds, our DFT code and VASP differed by 0.01 eV per atom on average in the coupling's effect on the formation energy.", "The hull is built from a list of measured and predicted phases of these elements, in the same method. Most of those were relaxed by a learned potential and then loosely by DFT, which in a few left the potential's cell as it was.", "In our tests the cohesive energies of 22 transition metals missed by 0.4 eV per atom on average, and a compound carries its elements' errors in proportion.", "The states at the Fermi level are averaged over about 0.1 eV.", "A label such as Hf1 counts that element's sites, in the structure's order.", "The formation energy is relative to hcp Hf, fcc Au and grey Sn.", "Our list of phases has no other structure of this formula, so none was compared.", "r²SCAN puts grey tin, the reference for Sn, about 0.1 eV per atom too far below white tin, the metal (against the real difference in Mehl et al., arXiv:2010.07168). So a metal's formation energy can be about 0.1 eV too high for each Sn atom, as our fit to measured intermetallics also finds, with a wide scatter. That changes its energy above the hull only where elemental Sn is a competing phase."], "structure": {"cell": {"a": 7.858, "c": 3.625}, "sites": [["Hf", "3f", 0.3993, 0, 0], ["Hf", "3g", 0.7403, 0, 0.5], ["Au", "1a", 0, 0, 0], ["Sn", "2d", "1/3", "2/3", 0.5]], "relaxed_in": "r²SCAN", "before_relaxation": {"source": "a calculated one from the Alexandria database", "space_group": "P-62m", "cell": {"a": 7.932, "c": 3.59}, "sites": [["Hf", "3f", 0.3978, 0, 0], ["Hf", "3g", 0.7383, 0, 0.5], ["Au", "1a", 0, 0, 0], ["Sn", "2d", "1/3", "2/3", 0.5]]}}, "values": {"formation_energy_eV_per_atom": -0.393, "energy_above_hull_meV_per_atom": 17, "cohesive_energy_eV_per_atom": 5.74, "band_gap_eV": 0.0, "states_at_fermi_level_per_eV_per_atom": 0.6, "unenhanced_sommerfeld_coefficient_mJ_per_K2_per_mol_of_atoms": 1.42, "density_g_per_cm3": 12.9, "volume_Å3_per_atom": 21.54, "magnetic_order": "none", "formation_energy_with_spin_orbit_eV_per_atom": -0.413, "band_gap_with_spin_orbit_eV": 0.0, "states_at_fermi_level_with_spin_orbit_per_eV_per_atom": 0.61, "dimensions_of_bonding": 3, "is_polar": false, "nearest_neighbours_Å": {"Hf–Au": 2.73, "Hf–Sn": 2.95}, "neighbours": {"Hf1": "4 Sn at 3.01 Å, 1 Au at 3.14 Å and 8 Hf (2 at 3.24, 4 at 3.30 and 2 at 3.62 Å)", "Hf2": "2 Au at 2.73 Å, 2 Sn at 2.95 Å and 10 Hf at 3.24 to 3.62 Å", "Au": "9 Hf (6 at 2.73 and 3 at 3.14 Å)", "Sn": "9 Hf (3 at 2.95 and 6 at 3.01 Å)"}, "shortest_distances_of_other_pairs_Å": {"Au–Au": 3.62, "Sn–Sn": 3.62}, "lowest_mixture_of_other_formulas": [{"formula": "Hf5Sn3", "space_group": "P6_3/mcm", "share_of_atoms": 0.593, "formation_energy_eV_per_atom": -0.433, "structure_is_from": "the Materials Project"}, {"formula": "Hf2Au", "space_group": "I4/mmm", "share_of_atoms": 0.333, "formation_energy_eV_per_atom": -0.461, "structure_is_from": "the Materials Project"}, {"formula": "Hf", "share_of_atoms": 0.074}], "energy_above_that_mixture_meV_per_atom": 17}, "notes_on_the_results": {"notes": ["No lower state came from starting with parallel spins."]}, "run_times": {"relaxation_and_ground_state": ["The learned potential PET-MAD, first guess at the structure, which DFT may not use (9 atoms): 12 s on 4 vCPUs (Intel Xeon).", "Our DFT code, r²SCAN single point, 5 runs (9 atoms): from 10 s (250 k-points, light settings) to 56 s (686 k-points) on 4 vCPUs, summing to 2.9 min.", "Our DFT code, r²SCAN relaxation, 2 runs (9 atoms): 26 s (275 k-points, 7 steps) and 28 s (250 k-points, 5 steps) on 4 vCPUs (AMD EPYC).", "Our DFT code, r²SCAN single point with band energies (9 atoms, 275 k-points, bands at 132 k-points): 12 s on 16 vCPUs (AMD EPYC).", "Our DFT code, r²SCAN single point with density of states (9 atoms, 128 k-points, 1,024-point k-mesh for the density of states): 18 s on 4 vCPUs (AMD EPYC).", "Our DFT code, r²SCAN+SOC single point with density of states (9 atoms, 128 k-points, 1,024-point k-mesh for the density of states): 63 s on 16 vCPUs (Intel Xeon).", "Together these used 37 vCPU-minutes."]}}